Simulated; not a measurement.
{"formula": "Cu2PdGe", "space_group": "Fmmm", "property": "orbital make-up of the electronic states", "method": {"name": "r²SCAN, with Löwdin's projections of the states", "program": "our DFT code", "known_error": "In our tests on 61 crystals, our DFT code and VASP agreed within 0.05 eV on a centre and 1 point on a share nine times in ten, but another choice of orbitals often changes a share by 10 to 60% of itself, and typically moves a centre by 0.1 eV, or by 0.3 for an early metal's d and 0.7 for a metal's p."}, "notes": ["Our DFT code projects the states on free atoms' orbitals, made orthogonal by Löwdin's method, and our own script averages over energy, so counts and shares are approximate.", "A shell's centre is the mean energy of the middle 80% of its filled states, over all its element's atoms, and its marks are the means around their 10% and 90% points. Its count includes its share of the bonds, so a formally empty shell has one too.", "Energies are from the Fermi level, and states are counted down to −12 eV, or −17 for Ge 4s and Ge 4p. A shell may have gaps between its marks, so its centre is a mean and needn't be a level. Weight in a distant band can pull a mark far out, and the centre too.", "Densities of states are of both spins, and are converged to about 5%, except beside narrow peaks and in dips. Those at the Fermi level are averaged over about 0.1 eV, so beside a steep edge they take in its tail.", "The rest of the states lies in shells that aren't named, such as most elements' outer s, or in no orbital, as between the atoms. Most metals' empty p shells aren't projected on, so their neighbours' counts and shares take in part of that weight."], "values": {"filled_shells": {"Cu 3d": {"electrons_per_atom": 9.8, "centre_eV": -3.12, "lower_mark_eV": -4.6, "upper_mark_eV": -2.0}, "Pd 4d": {"electrons_per_atom": 9.3, "centre_eV": -3.71, "lower_mark_eV": -5.7, "upper_mark_eV": -1.7}, "Ge 4s": {"electrons_per_atom": 1.5, "centre_eV": -9.26, "lower_mark_eV": -11.4, "upper_mark_eV": -2.0}, "Ge 4p": {"electrons_per_atom": 3.1, "centre_eV": -4.39, "lower_mark_eV": -7.0, "upper_mark_eV": -0.6}}, "states_at_the_fermi_level_per_eV_per_atom": 0.34, "mean_states_per_eV_per_atom_in_ranges_from_the_fermi_level": {"−1.5 to 0 eV": 0.38, "−0.3 to 0 eV": 0.36, "0 to 0.3 eV": 0.31, "0 to 1.5 eV": 0.3}, "shares_at_the_fermi_level_percent": {"Ge 4p": 36, "Pd 4d": 19, "Cu 3d": 19, "Ge 4s": 6, "the rest": 20}, "states_at_the_fermi_level_per_eV_per_atom_of_its_element": {"Cu 3d": 0.13, "Pd 4d": 0.26, "Ge 4s": 0.081, "Ge 4p": 0.49}}, "structure": {"cell": {"a": 6.947, "b": 7.697, "c": 7.948}, "sites": [["Cu", "8f", 0.25, 0.25, 0.25], ["Cu", "8i", 0, 0, 0.225], ["Pd", "8g", 0.2917, 0, 0], ["Ge", "8h", 0, 0.2275, 0]], "relaxed_in": "r²SCAN", "starting_structure": "a calculated one from the Alexandria database"}, "ground_state": {"method": "r²SCAN", "program": "our DFT code", "energy_above_hull_meV_per_atom": 86, "magnetic_order": "none"}, "notes_on_the_results": {"notes": ["Within 1.5 eV of the Fermi level the density of states, per eV and atom and averaged over about 0.1 eV, is highest (0.62) at the lower end of that range. Within 1.5 eV of the Fermi level it is lowest (0.19) at −1.20 eV."]}, "run_times": {"this_property": ["Our DFT code, r²SCAN single point with density of states (8 atoms, 9×9×9 k-mesh, 17×17×17 k-mesh for the density of states): 23 s on 16 vCPUs (AMD EPYC)."]}}